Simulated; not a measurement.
{"formula": "NiCoMnF6", "space_group": "P4_2nm", "property": "lattice thermal conductivity", "of": {"temperature_K": 600}, "method": {"name": "the phonons' Boltzmann equation with three-phonon, four-phonon and isotope scattering but none by spins, and wave-like tunnelling between branches, on forces from r²SCAN+U", "program": "The DFT code, phono3py 4.13 and FourPhonon 1.3, with our own scripts for the force constants", "known_error": "In our tests near 300 K, some in PBEsol, crystals that were too anharmonic for this method or had imaginary modes came out at 0.3 to 4 times the measured value."}, "notes": ["The crystal is taken as perfectly ordered, and any mixing of its elements on one kind of site, as in a solid solution, would usually lower the conductivity, and greatly if their masses differ widely.", "The forces are those of the antiferromagnetic state that was calculated, at 0 K. Heat that the spins carry is left out, and so is their scattering of phonons. That scattering would lower the lattice's part, above all where the spins are disordered. In our test at 300 K, MnF₂, MnO and MnTe, and NiO and Fe₂O₃ with a U, came out at 0.7 to 1.4 times their measured conductivities, but Cr₂O₃ at 3.4 times.", "An element's sites are numbered in the order in which the structure lists them.", "Wavevectors q are in the reciprocal axes of the conventional cell.", "The remaining notes are on the crystal's structure and ground state.", "In our tests on five chlorides and bromides, the gap in r²SCAN with a U was up to 1.5 eV too narrow. We have tested no fluoride, whose gap may be several eV too narrow.", "r²SCAN+U can choose the wrong magnetic order, or give one to a crystal that really has none."], "caution": "Some of these results are doubtful; see the notes after them.", "values": {"conductivity_W_per_m_K": null}, "structure": {"cell": {"a": 4.753, "c": 9.537}, "sites": [["Ni", "2a", 0, 0, 0], ["Co", "2a", 0, 0, 0.334], ["Mn", "2a", 0, 0, 0.6665], ["F", "4c", 0.1892, 0.1892, 0.1642], ["F", "4c", 0.1987, 0.1987, 0.8402], ["F", "4c", 0.202, 0.202, 0.4963]], "relaxed_in": "r²SCAN+U (U = 2.4 eV on Ni, 2.3 eV on Co and 1.7 eV on Mn)", "starting_structure": "a calculated one from the Alexandria database"}, "ground_state": {"method": "r²SCAN+U", "program": "dft", "energy_above_hull_meV_per_atom": 3, "magnetic_order": "antiferromagnetic"}, "notes_on_the_results": {"notes": ["The conductivity isn't settled, since in displacements as large as thermal motion's at 600 K the cubic forces are 31.8% of the harmonic ones, and we trust force constants of the lattice at rest only up to 30%. Its phonons' widths are on average 5.7% of their frequencies. The fitted force constants give no imaginary phonon.", "The solution itself came to 3.82 W/(m K), as a mean over directions. That and the figures below may be far off, and count as no values. In our tests, crystals that were too anharmonic mostly came out at 0.4 to 0.9 times their measured conductivities, but CuI at 4 times. The force constants were fitted to the forces in 78 randomly displaced supercells, with Born charges found by perturbation theory with PBEsol+U, on the crystal as relaxed in that, with a U of 3.32 eV on Co, 3.9 eV on Mn and 6.2 eV on Ni.", "By direction, the solution came to 3.37 W/(m K) in the plane of a and b, and 4.73 along c.", "The heat capacity is 3.32 MJ/(m³ K). In displacements as large as classical thermal motion's, the cubic forces are 32% of the harmonic ones. The strongest bonds set that figure, which says little of a loosely held atom. Over all the modes, most of which carry little heat, the phonons' widths are on average 5.7% of their frequencies. Four-phonon collisions make 19% of the scattering of those that carry the heat.", "Half of the heat is carried by phonons below 76 cm⁻¹, and nine tenths below 205, in a spectrum that reaches 521. Half is carried by free paths of over 8.3 nm, in modes that hold 1.5% of the heat capacity. Half is carried by phonons that are faster than 2.8 km/s, and half by those that live longer than 2.5 ps. These medians follow whichever modes still carry the heat, so more scattering can raise them.", "By frequency, in steps of 50 cm⁻¹ from zero, the shares of the heat are 33, 32, 16, 8, 5 and 3%, with 3% above 300. By branch, counted from the lowest at each wavevector, the first 6 carry 27, 19, 11, 4, 4 and 2%, and the other 48 together 32%.", "These are the 8 modes with the largest shares of the heat on this mesh of 405 wavevectors, each with its number of equivalent wavevectors, its frequency, speed and lifetime, and their joint share: branch 1 at q = (1/9, 0, 1/5), ×8, 29 cm⁻¹, 2.8 km/s, 24 ps, 3.7%; branch 3 at q = (0, 0, 1/5), ×2, 46 cm⁻¹, 6.5 km/s, 15 ps, 3.3%; branch 1 at q = (1/9, 0, 0), ×4, 22 cm⁻¹, 2.8 km/s, 30 ps, 2.9%; branch 2 at q = (1/9, 0, 0), ×4, 34 cm⁻¹, 4.3 km/s, 10 ps, 2.4%; branch 2 at q = (1/9, 0, 1/5), ×8, 39 cm⁻¹, 3.9 km/s, 7.6 ps, 2.3%; branch 2 at q = (1/9, 1/9, 1/5), ×8, 44 cm⁻¹, 3.5 km/s, 9.9 ps, 2.1%; branch 3 at q = (1/9, 0, 1/5), ×8, 62 cm⁻¹, 5.7 km/s, 3.0 ps, 2.0%; branch 1 at q = (2/9, 1/9, 0), ×8, 45 cm⁻¹, 5.1 km/s, 4.8 ps, 1.9%. The modes nearest Γ also stand for the longer waves that the mesh misses, so their shares, and those of the lowest frequencies, depend on the mesh. The four-phonon rates are sampled at random, so the lifetime and share of a mode that is scattered mostly that way can be far off.", "It would be 20% higher without four-phonon scattering, the same with one isotope of each element, and the same by relaxation times, which treat every collision as resisting the flow. Tunnelling between modes gives 22% of it, or 0.85 W/(m K), which is left out of the shares of the heat above. Our own correction for the longest sound waves, which phono3py's mesh samples poorly, gives 9% of the conductivity. In grains of 100 nm, whose walls scatter every phonon, it is 3.35 W/(m K), or 88% as much. That includes 0.85 W/(m K) of tunnelling, which was calculated again with the walls' scattering added to the modes' widths. Of the heat in those grains, tunnelling aside, half is carried below 85 cm⁻¹ and nine tenths below 216, and the lowest three branches carry 51%. With tunnelling, the conductivity within such a grain is 2.97 W/(m K) along a, 2.97 along b and 4.10 along c. Tunnelling isn't calculated again for the mean values without four-phonon scattering and with one isotope of each element, but is held at 0.85 W/(m K).", "By the fitted force constants, the lowest optical mode at Γ is 54 cm⁻¹, moving the atoms mostly perpendicular to c, with 100% of its kinetic energy on F (35% on F1 and 34% on F3); and the lowest mode of the waves that double the cell, at Z, is 48 cm⁻¹, moving the atoms mostly perpendicular to c, with 37% of its kinetic energy on F (14% on F2 and 13% on F3), 24% on Mn, 19% on Ni and 19% on Co. A mode can be low because its atoms are heavy, so these shares needn't show which atom is held most loosely.", "At 600 K its phonons are strongly damped. Heat then also shifts their frequencies, which is left out, and can change the value by a third or more.", "A separate calculation of its harmonic spectrum, by frozen waves, found no imaginary mode at its own wavevectors."]}, "run_times": {"this_property": ["Drawing of randomly displaced supercells: 2 s on 4 vCPUs (AMD EPYC).", "r²SCAN+U single point, 82 runs (spin-polarised): from 33 s (54 atoms, 2×2×2 k-mesh) to 2.8 min (90 atoms, 2×2×2 k-mesh) on 16 vCPUs (AMD EPYC), summing to 2.0 h.", "PBEsol+U single point, 5 runs (18 atoms, spin-polarised): from 17 s (32 k-points, light settings) to 59 s (192 k-points) on 4 vCPUs (AMD EPYC), summing to 2.3 min.", "PBEsol+U search for the lowest filling of the orbitals, 2 runs (18 atoms, 18 k-points, spin-polarised, light settings): 16 to 53 s each on 4 vCPUs (AMD EPYC).", "PBEsol+U relaxation (18 atoms, 75 k-points, spin-polarised, 4 steps): 15 s on 16 vCPUs (AMD EPYC).", "PBEsol+U single point with band energies, 2 runs (18 atoms, 192 k-points, spin-polarised): 22 s (bands at 66 k-points) and 22 s (bands at 70 k-points) on 16 vCPUs (AMD EPYC).", "PBEsol+U DFPT permittivity and Born charges with their ground state (18 atoms, 75 k-points, further k-points of its own for the field's response, spin-polarised): 98 s on 16 vCPUs (AMD EPYC).", "phono3py and FourPhonon, phonon Boltzmann transport with three-phonon scattering and randomly sampled four-phonon processes, after a fit of force constants to given forces (18 atoms, 405 three-phonon q-points): 2.3 min on 16 vCPUs (AMD EPYC).", "Together these used 34 vCPU-hours."]}}